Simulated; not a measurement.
{"formula": "Ti2NbAu", "space_group": "P4/mmm", "property": "orbital make-up of the electronic states", "method": {"name": "r²SCAN, with Löwdin's projections of the states", "program": "our DFT code", "known_error": "In our tests on 61 crystals, our DFT code and VASP agreed within 0.05 eV on a centre and 1 point on a share nine times in ten, but another choice of orbitals often changes a share by 10 to 60% of itself, and typically moves a centre by 0.1 eV, or by 0.3 for an early metal's d and 0.7 for a metal's p."}, "notes": ["Our DFT code projects the states on free atoms' orbitals, made orthogonal by Löwdin's method, and our own script averages over energy, so counts and shares are approximate.", "A shell's centre is the mean energy of the middle 80% of its filled states, over all its element's atoms, and its marks are the means around their 10% and 90% points. Its count includes its share of the bonds, so a formally empty shell has one too.", "Energies are from the Fermi level, and states are counted down to −12 eV, or −17 for Ti 3d and Nb 4d. A shell may have gaps between its marks, so its centre is a mean and needn't be a level. Weight in a distant band can pull a mark far out, and the centre too.", "Densities of states are of both spins, and are converged to about 5%, except beside narrow peaks and in dips. Those at the Fermi level are averaged over about 0.1 eV, so beside a steep edge they take in its tail.", "The rest of the states lies in shells that aren't named, such as most elements' outer s, or in no orbital, as between the atoms. Most metals' empty p shells aren't projected on, so their neighbours' counts and shares take in part of that weight.", "These states are calculated without spin–orbit coupling, which would split Au 5d."], "caution": "The crystal's structure or ground state is in some doubt; see the notes after the results.", "structure": {"cell": {"a": 4.471, "c": 3.347}, "sites": [["Ti", "2e", 0, 0.5, 0.5], ["Nb", "1a", 0, 0, 0], ["Au", "1c", 0.5, 0.5, 0]], "relaxed_in": "r²SCAN", "starting_structure": "a calculated one from the Alexandria database"}, "values": {"filled_shells": {"Ti 3d": {"electrons_per_atom": 2.8, "centre_eV": -1.39, "lower_mark_eV": -4.7, "upper_mark_eV": -0.2}, "Nb 4d": {"electrons_per_atom": 4.6, "centre_eV": -1.36, "lower_mark_eV": -3.9, "upper_mark_eV": -0.3}, "Au 5d": {"electrons_per_atom": 9.4, "centre_eV": -5.59, "lower_mark_eV": -6.1, "upper_mark_eV": -4.5}}, "states_at_the_fermi_level_per_eV_per_atom": 1.08, "mean_states_per_eV_per_atom_in_ranges_from_the_fermi_level": {"−1.5 to 0 eV": 1.2, "−0.3 to 0 eV": 1.16, "0 to 0.3 eV": 0.95, "0 to 1.5 eV": 0.97}, "shares_at_the_fermi_level_percent": {"Ti 3d": 49, "Nb 4d": 31, "Au 5d": 5, "the rest": 15}, "states_at_the_fermi_level_per_eV_per_atom_of_its_element": {"Ti 3d": 1.07, "Nb 4d": 1.33, "Au 5d": 0.22}}, "ground_state": {"method": "r²SCAN", "program": "our DFT code", "energy_above_hull_meV_per_atom": 80, "magnetic_order": "none"}, "notes_on_the_results": {"notes": ["Within 1.5 eV of the Fermi level the density of states, per eV and atom and averaged over about 0.1 eV, is highest (1.72) at −0.55 eV. It stays above half of that from −1.08 to +1.08 eV. Within 1.5 eV of the Fermi level it is lowest (0.68) at −1.20 eV.", "The remaining notes are on the crystal's structure and ground state.", "The crystal lies 80 meV per atom above another structure of this formula, one from our own calculations in space group Ama2."]}, "run_times": {"this_property": ["Our DFT code, r²SCAN single point with density of states (4 atoms, 704 k-points, 4,500-point k-mesh for the density of states): 17 s on 4 vCPUs (AMD EPYC)."]}}